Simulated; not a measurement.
{"formula": "Y2Ir2Al", "space_group": "Immm", "property": "plasma frequency and Fermi velocity", "method": {"name": "r²SCAN", "program": "The DFT code and BoltzTraP2 26.3.1", "known_error": "In our tests on 28 metals, its plasma frequencies missed the measured ones by 13% in the median and were mostly too high, most of all in the magnets Fe and FeSn, at 1.7 and 2.6 times the measured."}, "notes": ["BoltzTraP2 interpolated the bands from 2325 irreducible k-points. The sums over the Fermi surface are at 300 K, without spin–orbit coupling. The plasma frequency is Drude's, unscreened. All electrons are taken to have one mean free path λ, which isn't calculated. Correlations that make electrons heavier are left out."], "values": {"plasma_frequency_eV": 3.49, "rms_fermi_velocity_1e5_m_per_s": 4.6, "resistivity_times_mean_free_path_1e-16_ohm_m2": 20.7, "lowest_plasma_frequency_eV": 2.37, "highest_plasma_frequency_eV": 4.87, "resistivity_times_mean_free_path_along_best_axis_1e-16_ohm_m2": 12.2, "resistivity_times_mean_free_path_along_worst_axis_1e-16_ohm_m2": 34.7}, "structure": {"cell": {"a": 4.08, "b": 5.816, "c": 8.497}, "sites": [["Y", "4i", 0, 0, 0.3021], ["Ir", "4g", 0, 0.2582, 0], ["Al", "2b", 0, 0.5, 0.5]], "relaxed_in": "r²SCAN", "starting_structure": "a calculated one, made by putting other elements into a structure from the Materials Project or the Crystallography Open Database and relaxing it with the learned potential PET-OMat"}, "ground_state": {"method": "r²SCAN", "program": "dft", "energy_above_hull_meV_per_atom": 0, "magnetic_order": "none"}, "notes_on_the_results": {"notes": ["The plasma frequency is 4.87 eV along a, 2.67 along c and 2.37 along b, with a root mean square of 3.49. On their own k-mesh, these sums have 0.44 states per eV and atom at the Fermi level.", "The resistivity times λ is 12.2 × 10⁻¹⁶ Ω m² along a, 29.0 along c and 34.7 along b, with a harmonic mean of 20.7."]}, "run_times": {"this_property": ["r²SCAN single point with band energies, 5 runs (5 atoms, 576 k-points): from 15 s (bands at 136 k-points) to 28 s (bands at 320 k-points) on 4 vCPUs (AMD EPYC), summing to 1.8 min.", "r²SCAN single point with band energies, 2 runs (5 atoms, 576 k-points): 12 s (bands at 911 k-points) and 16 s (bands at 2,325 k-points) on 16 vCPUs (AMD EPYC).", "BoltzTraP2, band interpolation and Boltzmann transport, 4 runs (5 atoms, 4 bands): from 5 s (136 irreducible k-points) to 24 s (2,325 irreducible k-points) on 4 vCPUs (Intel Xeon), summing to 41 s.", "Together these used 17 vCPU-minutes."]}}